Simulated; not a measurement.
{"step": "SiClF* → SiCl* + F*", "face": "Ti₅Si₃(0001)", "about": "Part of a network of reactions for the thermal atomic layer deposition of Ti5Si3 on itself. The slab was cut from the crystal at rev-vdW-DF2's lattice (a = 7.444, c = 5.105 Å), and is 7.7 Å thick, with its lowest 53% of atoms held and Si and Ti outermost. In rev-vdW-DF2 it had the lowest surface energy of 13 endings of 3 low-index faces that aren't polar, each in its smallest cell, at chemical potentials midway between those of the film's equilibria with its two neighbouring solids. It's a magnet in rev-vdW-DF2, with up to 0.3 μB on an atom, and the learned potentials that proposed its structures take no spin. In rev-vdW-DF2's tests of this slab with Cl, CO and an adatom, a finer k-mesh than the energies' moved an energy of adsorption by up to 0.005 eV (0.2%), and more held layers by 0.08 eV (3.8%), where the percentages are of those energies' mean size. The moments lie in the slab's held underside, and the calculated crystal has none. They vary by a few μB a cell with the method and the k-mesh, at little cost in energy. r²SCAN+rVV10 would make the clean slab a stronger magnet, and 10 meV an atom lower than without spin, but that state isn't used.", "method": "Plane-wave PAW DFT in our DFT code. rev-vdW-DF2 made the structures and vibrations, from starts that learned potentials proposed, and r²SCAN+rVV10, optB88-vdW and RPBE are single points on those structures. optB88-vdW is close kin to rev-vdW-DF2, so their agreement shows little, and RPBE has no dispersion, so it binds large fragments too weakly. A star marks what is adsorbed. Each fragment is alone in its cell on a clean face, where a film that grows is crowded and rough. Energies are electronic, with no zero-point energy unless they say so. The slab is Ti54Si36, with its lowest 48 atoms held, in a cell of 1.44 nm² by 25 Å, with a dipole correction. Its k-mesh is 2×2 shifted for structures and 3×3 shifted for energies, which are extrapolated from a Gaussian smearing of 0.2 eV. Each energy had a search for lower electronic states. rev-vdW-DF2's also tested for a magnet, and the other methods have spin only where it found one. Wavenumbers are with the slab held still, so by the reduced mass the stretch of a bond to one of its atoms is too low, by up to about half where that atom is much the lighter. Reactants and products are each at their lowest found, and apart, from runs that aren't among those timed here. Atoms count as bonded within 1.22 times the sum of their covalent radii plus 0.1 Å, and hollows of different stacking aren't told apart.", "search": "The learned potential PET-MAD began 18 scans and 40 guesses with the bonds half made, and refined the lowest, which it also tried at 24 other places. Another learned potential climbed from 32 copies of the lowest tops. DFT tried 1 of the lowest paths, and a lower one may exist. Moves between sites and conformers are taken to be faster than the step. One calculator jumped between all these structures, which is the likely cause of any warning on its trajectory's energy.", "known_errors": ["Against 15 barriers of small molecules on Ru, Rh, Ir and NiAl, derived from measurements (three are those of functionals that match molecular beams, one of them RPBE), the mean absolute error was 0.41 eV (46% of the mean size) in rev-vdW-DF2, 0.50 (55%) in r²SCAN+rVV10, 0.35 (39%) in optB88-vdW and 0.16 (18%) in RPBE. On average rev-vdW-DF2 put the 7 from the gas 0.56 eV (77%) too low, the 5 splittings on the surface 0.29 eV (31%) too low and the 3 recombinations 0.28 eV (22%) too high. In rev-vdW-DF2, 29 differences between them of over 0.2 eV (0.87 on average) were 58% off, and 86% had the right sign. So rev-vdW-DF2 missed our pass mark (0.2 eV and 25%, with differences under 50% off and 85% right in sign). RPBE met it. Trends between faces are barely tested. No measured case had a halogen, a precursor or a large ligand, or was on Mo or a silicide.", "A random 162 steps were searched again on PET-MAD alone, about three times as hard and from another seed. In rev-vdW-DF2 its top was over 0.1 eV lower (about 14% of a typical barrier) in 24, and that much higher in 11. Only 10 of the lower ones were converged saddles that lead to the products, and those were at most 0.5 eV lower.", "As a test of the program alone, VASP made r²SCAN+rVV10 single points on the same structures for 1099 steps of smaller fragments without spin. Its barriers differed from our DFT code's by a mean 0.004 eV (0.6% of their mean size), and by at most 0.03."], "outcome": "The top is a saddle that was converged on DFT's forces, with a negative curvature along its mode. DFT relaxations from its two sides gave the structures before and after it. Those could stop at 0.05 eV/Å, so either may be a shelf and no true minimum.", "top_above_the_reactants_eV": {"rev-vdW-DF2": 0.35, "r²SCAN+rVV10": 0.45, "optB88-vdW": 0.35, "RPBE": 0.34, "range": "0.11 eV, 30% of their mean size (0.10 eV without RPBE)"}, "reaction_energy_eV": {"rev-vdW-DF2": -0.66, "r²SCAN+rVV10": -0.66, "optB88-vdW": -0.63, "RPBE": -0.47, "range": "0.19 eV, 31% of their mean size (0.03 eV without RPBE)", "signs": "agree"}, "rates": {"about": "By transition-state theory, at kT/h over the highest in free energy of the top and the two sides, with no tunnelling, diffusion or count of equivalent paths. Where two fragments meet, a constant is per site, and is to be multiplied by both coverages. The adsorbate's atoms vibrate harmonically on a rigid slab, with imaginary modes and those under 50 cm⁻¹ raised to that, which understates the entropy of what is loosely bound.", "°C": [200, 300, 400], "forward": {"rev-vdW-DF2_zero_point_change_to_the_top_eV": -0.02, "rev-vdW-DF2_prefactor_over_the_top_at_300_°C_per_s": "8.7e+12", "log10_rate_constant_per_s": {"rev-vdW-DF2": [9.4, 10.0, 10.5], "r²SCAN+rVV10": [8.3, 9.2, 9.8], "optB88-vdW": [9.4, 10.0, 10.5], "RPBE": [9.6, 10.2, 10.6], "range": [1.3, 1.0, 0.8], "range_without_RPBE": [1.1, 0.8, 0.7]}}, "backward": {"rev-vdW-DF2_zero_point_change_to_the_top_eV": -0.01, "rev-vdW-DF2_prefactor_over_the_top_at_300_°C_per_s": "3.9e+12", "log10_rate_constant_per_s": {"rev-vdW-DF2": [1.8, 3.7, 5.1], "r²SCAN+rVV10": [0.8, 2.9, 4.3], "optB88-vdW": [2.2, 4.0, 5.3], "RPBE": [4.1, 5.6, 6.7], "range": [3.3, 2.7, 2.4], "range_without_RPBE": [1.4, 1.1, 1.0]}}}, "in_rev-vdW-DF2": {"apart": {"SiClF*": "F to 1 Ti; Si to 3 Ti; Cl to 1 Ti", "F*": "F to 3 Ti", "SiCl*": "Si to 1 Si and 3 Ti; Cl to 1 Ti"}, "along_the_path": {"before": {"eV_against_the_top_on_the_structures_mesh": -0.35, "parting_F1–Si2_Å": 1.75, "bonded": "F to 1 Ti; Si to 3 Ti; Cl to 1 Ti"}, "top": {"eV_against_the_top_on_the_structures_mesh": 0.0, "parting_F1–Si2_Å": 2.5, "bonded": "F to 1 Ti; Si to 1 Si and 3 Ti; Cl to 1 Ti"}, "after": {"eV_against_the_top_on_the_structures_mesh": -0.01, "parting_F1–Si2_Å": 2.9, "bonded": "F to 1 Ti; Si to 1 Si and 3 Ti; Cl to 1 Ti"}}, "at_the_top": {"bonds_to_the_slab_Å": {"F1–Ti(s)": [1.84], "Si2–Ti(s)": [2.39, 2.68, 2.9], "Si2–Si(s)": [2.9], "Cl3–Ti(s)": [2.56]}, "own_bonds_Å": {"Si2–Cl3": 2.15}, "bader_charge_e": -1.17, "bader_charges_e": {"F1": -0.68, "Si2": 0.23, "Cl3": -0.71}, "work_function_eV": {"clean": 4.54, "with_it": 4.77}, "d_band_centre_of_the_bonded_atoms_when_clean_eV": 0.95, "moment_of_the_cell_μB": {"clean": 2.07, "with_it": 2.21}, "largest_move_of_a_slab_atom_Å": 0.37, "wavenumbers_cm-1": "109i 92 117 140 145 182 226 457 499", "structure_Å": "F1 0.00 0.00 2.00; Si2 2.30 -0.96 1.73; Cl3 1.55 -2.84 2.46; Ti(s) 0.06 0.01 0.16; Ti(s) 1.61 -2.78 -0.10; Ti(s) 3.22 0.04 -0.23; Si(s) 4.16 -2.32 -0.03"}}, "doubts": ["Some of these results are doubtful; see the notes after them."], "notes_on_the_results": {"doubts": ["SiClF* has no spin in r²SCAN+rVV10, which would make the slab a stronger magnet. Its energy includes rev-vdW-DF2's change with spin less the clean slab's, of -0.01 eV.", "SiClF* had the program's warning on its electronic state: unconfirmed state.", "F* has no spin in r²SCAN+rVV10, which would make the slab a stronger magnet. Its energy includes rev-vdW-DF2's change with spin less the clean slab's, of -0.04 eV.", "F* had the program's warning on its electronic state: changed order, unconfirmed state.", "SiCl* has no spin in r²SCAN+rVV10, which would make the slab a stronger magnet. Its energy includes rev-vdW-DF2's change with spin less the clean slab's, of -0.01 eV.", "SiCl* had the program's warning on its electronic state: unconfirmed state.", "The top has no spin in r²SCAN+rVV10, which would make the slab a stronger magnet. Its energy includes rev-vdW-DF2's change with spin less the clean slab's, of -0.01 eV.", "The top had the program's warning on its electronic state: unconfirmed state."]}, "run_times": ["a search for a fragment's poses with the learned potential PET-MAD (93 atoms): 551 s on 16 vCPUs (Intel Xeon).", "a search for a step's saddles with the learned potential PET-MAD (93 atoms): 1,282 s on 16 vCPUs (Intel Xeon).", "rev-vdW-DF2 search for a saddle and its ends in our DFT code, with the learned potential PET-MAD choosing the steps (93 atoms): 2,600 s on 16 vCPUs (Intel Xeon).", "rev-vdW-DF2 relaxation of a slab in our DFT code (90 atoms): 360 s on 16 vCPUs (AMD EPYC).", "rev-vdW-DF2 single point on a slab in our DFT code, with a search for lower electronic states, 5 runs (90 to 93 atoms): 38 to 9,352 s each on 16 vCPUs (AMD EPYC, Intel Xeon).", "r²SCAN+rVV10 single point on a slab in our DFT code, with a search for lower electronic states, 2 runs (90 to 93 atoms): 334 to 392 s each on 16 vCPUs (Intel Xeon).", "optB88-vdW single point on a slab in our DFT code, with a search for lower electronic states, 2 runs (90 to 93 atoms): 889 to 2,523 s each on 16 vCPUs (AMD EPYC, Intel Xeon).", "RPBE single point on a slab in our DFT code, with a search for lower electronic states, 2 runs (90 to 93 atoms): 1,175 to 1,333 s each on 16 vCPUs (AMD EPYC, Intel Xeon).", "searches for saddles and their ends with a learned potential, and not DFT (93 atoms): 16 s on one shared H100.", "rev-vdW-DF2 force constants of an adsorbate by finite differences in our DFT code (93 atoms): 1,175 s on 16 vCPUs (Intel Xeon)."]}